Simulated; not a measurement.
{"formula": "Gd3CuO6", "space_group": "P-1", "property": "lattice thermal conductivity", "of": {"temperature_K": 300}, "method": {"name": "harmonic phonons by finite displacements in r²SCAN", "program": "Our DFT code for the forces and phonopy 4.13 for the interpolation, with our own scripts for the force constants and sums", "known_error": "In our tests of r²SCAN, 11 of 136 crystals with a measured structure had an imaginary mode, and in 7 crystals whose lowest mode was at 20i to 73i cm⁻¹, VASP's lay within 9 cm⁻¹ of it."}, "notes": ["Wavevectors q are in the reciprocal axes of the conventional cell.", "The remaining notes are on the crystal's structure and ground state.", "r²SCAN can choose the wrong magnetic order, or give one to a crystal that really has none."], "caution": "Some of these results are doubtful; see the notes after them.", "values": {"conductivity_W_per_m_K": null}, "structure": {"cell": {"a": 3.682, "b": 5.452, "c": 6.823, "alpha": 91.61, "beta": 102.54, "gamma": 91.09}, "sites": [["Gd", "1a", 0, 0, 0], ["Gd", "2i", 0.3907, 0.4716, 0.728], ["Cu", "1b", 0, 0, 0.5], ["O", "2i", 0.1238, 0.796, 0.308], ["O", "2i", 0.1424, 0.2782, 0.3778], ["O", "2i", 0.4861, 0.7436, 0.9848]], "relaxed_in": "r²SCAN", "starting_structure": "a calculated one, made by putting other elements into a structure from the Materials Project or the Crystallography Open Database and relaxing it with the learned potential PET-OMat"}, "ground_state": {"method": "r²SCAN", "program": "our DFT code", "energy_above_hull_meV_per_atom": 14, "magnetic_order": "antiferromagnetic"}, "notes_on_the_results": {"notes": ["No conductivity was calculated, since the Boltzmann equation needs every phonon to be real.", "There are imaginary modes at 1 of the 8 wavevectors that were calculated. The lowest calculated mode is 34i cm⁻¹ at q = (1/2, 0, 1/2). It has 86% of its kinetic energy on Gd and 14% on O. Gd moves furthest. So the crystal would distort at 0 K, unless zero-point motion prevents it. Heat can make such a structure stable, which harmonic phonons can't show.", "The remaining notes are on the crystal's structure and ground state.", "At its size, the gap in r²SCAN is typically 20 to 40% too narrow, by our tests, and can be under half the real one."]}, "run_times": {"this_property": ["Our DFT code, r²SCAN single point, 151 runs (spin-polarised): from 63 s (20 atoms, 240 k-points) to 8.3 min (40 atoms, 120 k-points) on 16 vCPUs, summing to 7.8 h.", "Our DFT code, PBEsol single point (20 atoms, 36 k-points, spin-polarised): 20 s on 4 vCPUs (AMD EPYC).", "Our DFT code, PBEsol single point, 2 runs (20 atoms, spin-polarised): 27 s (150 k-points) and 34 s (192 k-points) on 16 vCPUs (AMD EPYC).", "Our DFT code, PBEsol relaxation (20 atoms, 72 k-points, spin-polarised, 6 steps): 24 s on 16 vCPUs (AMD EPYC).", "Our DFT code, PBEsol single point with band energies, 2 runs (20 atoms, 150 k-points, spin-polarised): 30 s (bands at 14 k-points) and 49 s (bands at 246 k-points) on 16 vCPUs.", "Our DFT code, PBEsol DFPT permittivity and Born charges with their ground state (20 atoms, 96 k-points, 384-point k-mesh for the field's response in a reduced basis, spin-polarised): 6.5 min on 32 vCPUs (AMD EPYC).", "phonopy, phonon spectrum and thermal properties from given force constants (10 atoms): 5 s on 4 vCPUs (Intel Xeon).", "phonopy, phonon density of states from given force constants (10 atoms): 2 s on 4 vCPUs (Intel Xeon).", "Together these used 129 vCPU-hours."]}}